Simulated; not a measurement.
{"material": "amorphous Si₆₄C₂₀H₈N₈ at 2.580 g/cm³", "nominal_atomic_percent": {"C": 20.0, "H": 8.0, "N": 8.0, "Si": 64.0}, "how_its_cells_were_made": "Learned potentials (NEPs) cooled 6 melts of about 106 atoms (starting temperature 3100 to 3600 K) at 6.9 to 28 K/ps, at the stated density. Of several coolings of each, the amorphous one of lowest energy was annealed by the learned potential PET-MAD. The amorphous ones were 1 from NEP89 and 3 from the NEP fitted to PBEsol. VASP, in r²SCAN+rVV10 without spin, then relaxed each glass's atoms at 0 K. Springs hindered gas molecules from forming while it was hot. The density is an input. So fast a quench leaves far more dangling bonds than a real film has, and the composition may really crystallise or unmix.", "cell": "Number 4 of 4. One cell's values scatter about the glass's.", "atoms_in_the_cell": {"C": 21, "H": 8, "N": 8, "Si": 66}, "structure": {"method": "A learned potential's quench, last relaxed in r²SCAN+rVV10 by our DFT code.", "cubic_cell_side_angstrom": 11.273, "positions_angstrom": {"C": [[7.97, 4.98, 1.68], [8.2, 7.19, 3.65], [0.46, 10.59, 5.85], [7.97, 10.01, 2.34], [10.68, 5.26, 3.06], [8.92, 9.79, 5.26], [11.19, 7.35, 9.88], [11.19, 7.96, 4.19], [10.94, 2.52, 4.53], [0.46, 4.05, 11.14], [9.24, 9.04, 8.27], [6.4, 7.59, 1.03], [10.74, 10.82, 2.95], [10.67, 5.14, 0.18], [10.82, 0.14, 6.83], [10.74, 10.09, 11.23], [0.51, 7.68, 7.06], [8.2, 6.5, 9.98], [2.02, 6.26, 4.48], [8.3, 4.31, 4.76], [9.76, 2.46, 1.58]], "H": [[6.85, 8.32, 0.33], [6.37, 2.93, 1.89], [7.46, 4.02, 1.51], [1.44, 4.34, 0.23], [0.59, 3.88, 10.07], [8.05, 0.17, 7.4], [7.72, 5.76, 9.31], [9.46, 6.43, 7.78]], "N": [[10.09, 4.56, 8.62], [10.21, 7.88, 1.51], [0.69, 2.87, 7.31], [11.03, 5.19, 5.97], [2.81, 7.89, 8.83], [1.51, 5.35, 8.34], [9.27, 2.6, 6.74], [8.54, 1.23, 4.15]], "Si": [[8.15, 2.49, 5.32], [10.03, 7.06, 3.06], [2.86, 9.8, 3.96], [6.12, 2.7, 6.3], [10.59, 0.58, 10.53], [10.81, 1.96, 6.37], [0.55, 6.69, 5.5], [5.93, 4.46, 10.43], [1.28, 9.33, 6.91], [9.87, 9.68, 1.62], [3.46, 8.89, 7.49], [1.33, 10.89, 2.47], [7.48, 5.41, 3.44], [1.36, 5.06, 3.16], [8.69, 3.66, 8.01], [3.23, 3.11, 5.42], [5.26, 10.76, 7.51], [9.73, 4.42, 1.63], [0.08, 6.96, 0.44], [0.4, 11.13, 8.51], [6.98, 0.0, 1.26], [7.33, 2.67, 9.72], [2.96, 4.43, 8.82], [4.68, 7.54, 5.93], [8.58, 1.54, 0.2], [5.07, 8.96, 4.05], [1.43, 2.91, 4.0], [1.43, 9.89, 0.37], [5.72, 10.91, 5.16], [2.25, 7.71, 1.23], [10.02, 1.45, 3.23], [5.22, 10.28, 11.19], [3.17, 0.02, 10.62], [6.76, 7.03, 6.83], [5.83, 9.25, 9.2], [7.03, 8.36, 2.65], [10.67, 9.76, 4.53], [4.59, 8.07, 0.53], [5.59, 1.71, 2.22], [1.72, 7.87, 3.54], [1.86, 1.79, 2.07], [3.77, 4.0, 11.06], [5.04, 5.46, 8.48], [1.29, 7.04, 8.63], [3.71, 1.88, 0.76], [0.14, 2.31, 0.62], [4.33, 7.38, 9.58], [9.13, 10.5, 7.01], [10.61, 9.13, 9.58], [4.91, 1.79, 4.51], [2.44, 2.58, 7.56], [9.9, 7.67, 7.13], [0.19, 4.5, 7.55], [7.74, 7.99, 8.83], [10.2, 4.35, 4.66], [3.63, 5.57, 5.15], [7.3, 4.78, 6.41], [5.02, 5.22, 3.32], [3.36, 5.29, 1.73], [5.44, 1.77, 8.37], [2.76, 0.41, 8.29], [8.38, 7.98, 5.37], [2.17, 0.14, 5.54], [9.95, 5.83, 9.84], [7.2, 6.03, 0.31], [7.9, 10.87, 4.15]]}}, "density": {"method": "It's an input.", "g_per_cm3": 2.58}, "pressure": {"method": "The static pressure at that density, in r²SCAN+rVV10 by our DFT code.", "known_error": "It was within 1.5 GPa of VASP's in 19 films. It depends on the quench, and isn't a prediction of a deposited film's stress.", "gpa": -1.8}, "thermal_conductivity": {"method": "Calculated by the harmonic theory of Allen and Feldman, in r²SCAN+rVV10 without spin, by our plane-wave PAW DFT code. That relaxed the cell's atoms again at its volume, to 0.003 eV/Å, and found its force constants by perturbation theory, at 500 eV and the k-point (¼, ¼, ¼). They were interpolated to 4×4×4 wavevectors. The long-ranged forces of the Born charges are left out in this cell, where the filled and empty levels at that k-point, which may be a defect's, lie within 0.5 eV, and the levels there are smeared by 0.05 eV. A mode's diffusivity sums its couplings to the others by the heat flux, and we gave that sum's delta function a Gaussian's standard deviation of 1.4 meV, which is four spacings of the lower half of the modes. The modes have Bose–Einstein statistics, and the structure is frozen at every temperature. Anharmonicity, the long free paths of sound waves, any electrons' heat and a film's interfaces are left out.", "known_error": "It failed its check, and can read far too low. For 17 films of silicon nitride, silicon and carbon at room temperature, it gave a median 0.7 of the measured value, and 0.4 to 1.0 for eight in ten. It told them apart no better than one constant does. Hydrogenated silicon came out at a third of the measured value, and a bulk diamond-like carbon at under a tenth. Three carbon films read 0.8 to 1.5 at room temperature, and 0.4 to 0.9 at 100 K.", "cautions": ["Some of these results are doubtful; see the notes after them."], "at_300_k_w_per_m_k": 0.813, "along_x_y_and_z_at_300_k_w_per_m_k": [0.699, 0.876, 0.866], "by_temperature_w_per_m_k": {"100 K": 0.401, "150 K": 0.578, "200 K": 0.692, "250 K": 0.765, "300 K": 0.813, "400 K": 0.871, "500 K": 0.901, "600 K": 0.919}, "notes_on_the_results": {"cautions": ["In this cell, halving or doubling the Gaussian changes the value at 100 K by 13%."]}}, "notes_on_the_results": {"remarks": ["2 of the 6 melts ended with crystallites or stacked layers, and are left out."]}, "run_times": ["r²SCAN+rVV10 relaxation, perturbation theory and Allen–Feldman sums in our DFT code (103 atoms): 526 s on 16 vCPUs (AMD EPYC)."]}